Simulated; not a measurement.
{"formula": "KNb13O33", "space_group": "C2/m", "property": "relaxed structure and formation energy", "method": {"name": "r²SCAN", "program": "dft", "known_error": "On oxides and halides in our tests, it missed measured formation enthalpies by 0.07 eV per atom and volumes by 1% on average. Its competing phases and elements may have used any of our builds. Put on one zero, their energies agreed within 0.13 meV per atom in nine of ten, but about one magnetic run in fifty ended in another state."}, "notes": ["A learned potential took the relaxation's first steps, and DFT finished it. No distortion of lower symmetry was looked for, except any that an order of spins or orbitals brings, so the crystal may be unstable against one.", "The hull is built from a list of measured and predicted phases of these elements, in the same method. Most of those were relaxed by a learned potential and then loosely by DFT, which in a few left the potential's cell as it was.", "In our tests the cohesive energies of 22 transition metals missed by 0.4 eV per atom on average, and a compound carries its elements' errors in proportion.", "A label such as Nb1 counts that element's sites, in the structure's order.", "The formation energy is relative to bcc K, bcc Nb and O₂ molecules.", "Our list of phases has no other structure of this formula, so none was compared.", "The gap in r²SCAN is typically 20 to 30% too narrow, by our tests."], "structure": {"cell": {"a": 22.685, "b": 3.823, "c": 15.42, "beta": 90.95}, "sites": [["K", "2a", 0, 0, 0], ["Nb", "2d", 0, 0.5, 0.5], ["Nb", "4i", 0.2078, 0, 0.1278], ["Nb", "4i", 0.276, 0, 0.3618], ["Nb", "4i", 0.3438, 0, 0.5929], ["Nb", "4i", 0.3613, 0, 0.0312], ["Nb", "4i", 0.4112, 0, 0.8208], ["Nb", "4i", 0.4307, 0, 0.2707], ["O", "2c", 0, 0, 0.5], ["O", "4i", 0.0699, 0, 0.7478], ["O", "4i", 0.1118, 0, 0.1668], ["O", "4i", 0.154, 0, 0.9977], ["O", "4i", 0.1804, 0, 0.4016], ["O", "4i", 0.2339, 0, 0.2368], ["O", "4i", 0.2483, 0, 0.6373], ["O", "4i", 0.2768, 0, 0.0689], ["O", "4i", 0.3047, 0, 0.4729], ["O", "4i", 0.3166, 0, 0.8863], ["O", "4i", 0.3477, 0, 0.3049], ["O", "4i", 0.3696, 0, 0.7108], ["O", "4i", 0.4013, 0, 0.1307], ["O", "4i", 0.4176, 0, 0.5472], ["O", "4i", 0.4259, 0, 0.9497], ["O", "4i", 0.4655, 0, 0.3794], ["O", "4i", 0.4869, 0, 0.7902]], "relaxed_in": "r²SCAN", "before_relaxation": {"source": "a calculated one from the Materials Cloud three-dimensional crystals database, as copied in the data set Massive Atomic Diversity", "space_group": "C2/m", "cell": {"a": 22.611, "b": 3.822, "c": 15.373, "beta": 91.03}, "sites": [["K", "2a", 0, 0, 0], ["Nb", "2d", 0, 0.5, 0.5], ["Nb", "4i", 0.2072, 0, 0.1269], ["Nb", "4i", 0.2755, 0, 0.361], ["Nb", "4i", 0.3433, 0, 0.5922], ["Nb", "4i", 0.3612, 0, 0.031], ["Nb", "4i", 0.411, 0, 0.821], ["Nb", "4i", 0.4307, 0, 0.27], ["O", "2c", 0, 0, 0.5], ["O", "4i", 0.0701, 0, 0.7482], ["O", "4i", 0.1118, 0, 0.1658], ["O", "4i", 0.1542, 0, 0.9977], ["O", "4i", 0.1805, 0, 0.4011], ["O", "4i", 0.2337, 0, 0.2367], ["O", "4i", 0.2484, 0, 0.6378], ["O", "4i", 0.2765, 0, 0.0681], ["O", "4i", 0.3042, 0, 0.4733], ["O", "4i", 0.317, 0, 0.8868], ["O", "4i", 0.3476, 0, 0.3048], ["O", "4i", 0.3693, 0, 0.7113], ["O", "4i", 0.401, 0, 0.1316], ["O", "4i", 0.4175, 0, 0.5471], ["O", "4i", 0.4263, 0, 0.9504], ["O", "4i", 0.4657, 0, 0.3794], ["O", "4i", 0.4872, 0, 0.7904]]}}, "values": {"formation_energy_eV_per_atom": -2.88, "energy_above_hull_meV_per_atom": 4, "cohesive_energy_eV_per_atom": 6.67, "band_gap_eV": 2.29, "gap_is_direct": false, "least_direct_gap_eV": 2.69, "density_g_per_cm3": 4.41, "volume_Å3_per_atom": 14.22, "magnetic_order": "none", "dimensions_of_bonding": 3, "is_polar": false, "nearest_neighbours_Å": {"Nb–O": 1.77, "K–O": 2.65}, "neighbours": {"K": "12 O (4 at 2.65 and 8 at 3.49 to 3.59 Å) [4 more O at 3.77 Å]", "Nb1": "6 O (2 at 1.91, 2 at 2.01 and 2 at 2.02 Å) [NbO₆ octahedron]", "Nb2": "6 O (4 at 1.77 to 2.00 and 2 at 2.27 to 2.33 Å) [NbO₆ octahedron, uneven bonds, angles 75 to 101°]", "Nb3 and Nb7": "6 O at 1.82 to 2.26 Å [NbO₆ octahedron, uneven bonds, angles 74 to 104°]", "Nb4, Nb5 and Nb6": "6 O (5 at 1.77 to 2.04 and 1 at 2.28 to 2.44 Å) [NbO₆ octahedron, uneven bonds, angles 73 to 106°]", "O1, O2, O8, O9, O11, O12, O14 and O16": "2 Nb at 1.82 to 2.04 Å (163 to 180° apart)", "O3, O4, O5 and O7": "3 Nb (2 at 1.99 and 1 at 2.26 to 2.33 Å, the nearest two 147 to 148° apart)", "O6 and O17": "2 Nb (1 at 1.77 to 1.79 and 1 at 2.11 to 2.14 Å) (169 to 173° apart)", "O10": "4 Nb (2 at 2.00, 1 at 2.39 and 1 at 2.44 Å, the nearest two 146° apart)", "O13": "2 Nb at 1.77 and 2.25 Å (166° apart) and 2 K at 3.59 Å", "O15": "2 Nb at 1.95 and 2.01 Å (122° apart) and 2 K at 2.65 Å"}, "shortest_distances_of_other_pairs_Å": {"Nb–Nb": 3.41, "K–Nb": 3.72, "K–K": 3.82}, "lowest_mixture_of_other_formulas": [{"formula": "Nb2O5", "space_group": "C2/c", "share_of_atoms": 0.596, "formation_energy_eV_per_atom": -2.889, "structure_is_from": "the Materials Project"}, {"formula": "KNb5O13", "space_group": "Pbcm", "share_of_atoms": 0.404, "formation_energy_eV_per_atom": -2.877, "structure_is_from": "the Materials Project"}], "energy_above_that_mixture_meV_per_atom": 4}, "notes_on_the_results": {"notes": ["Through its 6 O, each Nb shares edges with 0 to 4 Nb, and corners with 4 to 6 Nb (Nb–O–Nb 146 to 180°). That count leaves out K.", "No moments survive from a start with parallel spins.", "The band gap is indirect, from the zone-boundary point k = (0.5, 0.5, 0) to the zone-boundary point k = (1, 0, 0). The least direct gap lies at a point near k = (1, 0.45, −0.49). Here k is in the reciprocal axes of the conventional cell."]}, "run_times": {"relaxation_and_ground_state": ["The learned potential PET-MAD, first guess at the structure, which DFT may not use (47 atoms): 20 s on 4 vCPUs (AMD EPYC).", "r²SCAN single point, 2 runs (47 atoms): 16 s (20 k-points, spin-polarised) and 27 s (80 k-points) on 16 vCPUs (AMD EPYC).", "r²SCAN relaxation (47 atoms, 20 k-points, 7 steps): 24 s on 16 vCPUs (AMD EPYC).", "r²SCAN single point with band energies, 3 runs (47 atoms, 20 k-points): from 17 s (bands at 15 k-points) to 36 s (bands at 75 k-points) on 16 vCPUs (AMD EPYC), summing to 84 s.", "Together these used 42 vCPU-minutes."]}}